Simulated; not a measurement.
{"formula": "KOs2O6", "space_group": "P-1", "property": "electric field gradients and quadrupole couplings", "method": {"name": "r²SCAN", "program": "dft", "known_error": "These runs use the DFT code's usual PAW data, as the ground state did."}, "notes": ["The gradients are for atoms at rest. Vzz is the tensor's principal value of largest size. A coupling is the size of eQVzz/h, for the isotope's tabulated quadrupole moment Q (Stone, IAEA, INDC(NDS)-0833, 2021). A site's number counts its element's sites in the structure's order.", "Spin–orbit coupling is left out, which can move the gradients at and beside Os. In our tests it moved some heavy elements' by next to nothing, and Bi's in Bi₂Se₃ by over half.", "The gradients are those of the magnetic state, whose order, uneven filling of the orbitals or slight distortion can give a site a gradient or an asymmetry that the structure's symmetry forbids. Where it makes a site's atoms differ, the largest is given. An NQR line leaves out the hyperfine field of that order, which would split it.", "The gradient at Os depends on how its open d shell is filled, which spin–orbit coupling, left out here, can change. In our tests on four salts of Fe with nearly degenerate d orbitals, the splittings were mostly 1.6 to 3 times too large.", "The remaining notes are on the crystal's structure and ground state.", "Without a U, r²SCAN can turn an insulating oxide or halide with moments into a metal.", "The magnetic orders were compared without spin–orbit coupling, which is strong on Os, and can change which is lowest.", "r²SCAN can give a metal moments that are too large, or that the real one lacks, and can choose the wrong order."], "caution": "Some of these results are doubtful; see the notes after them.", "structure": {"cell": {"a": 5.605, "b": 6.441, "c": 7.255, "alpha": 65.43, "beta": 70.27, "gamma": 75.56}, "sites": [["K", "2i", 0.1908, 0.2013, 0.3905], ["Os", "2i", 0.1846, 0.8586, 0.952], ["Os", "2i", 0.3669, 0.4127, 0.7368], ["O", "2i", 0.0141, 0.3898, 0.8741], ["O", "2i", 0.0996, 0.9796, 0.1749], ["O", "2i", 0.3034, 0.7181, 0.7377], ["O", "2i", 0.3006, 0.5424, 0.4629], ["O", "2i", 0.379, 0.1087, 0.7582], ["O", "2i", 0.4865, 0.6885, 0.0398]], "relaxed_in": "r²SCAN", "starting_structure": "a calculated one from the Materials Project"}, "values": {"sites": {"K": {"Vzz_1e21_V_per_m2": -1.36, "asymmetry": 0.71, "isotope": "39K", "quadrupole_coupling_size_MHz": 1.98, "highest_NQR_line_MHz": 1.07}, "Os1": {"Vzz_1e21_V_per_m2": -7.52, "asymmetry": 0.42, "Vzz_axis": "at 12° to its shortest bond (to O)", "isotope": "189Os", "quadrupole_coupling_size_MHz": 156, "highest_NQR_line_MHz": 80.4}, "Os2": {"Vzz_1e21_V_per_m2": -9.16, "asymmetry": 0.67, "Vzz_axis": "at 56° to its shortest bond (to O)", "isotope": "189Os", "quadrupole_coupling_size_MHz": 191, "highest_NQR_line_MHz": 102}, "O1": {"Vzz_1e21_V_per_m2": 6.76, "asymmetry": 0.58, "isotope": "17O", "quadrupole_coupling_size_MHz": 4.19, "highest_NQR_line_MHz": 1.19}, "O2": {"Vzz_1e21_V_per_m2": -8.13, "asymmetry": 0.55, "isotope": "17O", "quadrupole_coupling_size_MHz": 5.03, "highest_NQR_line_MHz": 1.43}, "O3": {"Vzz_1e21_V_per_m2": 7.53, "asymmetry": 0.56, "isotope": "17O", "quadrupole_coupling_size_MHz": 4.66, "highest_NQR_line_MHz": 1.32}, "O4": {"Vzz_1e21_V_per_m2": 4.38, "asymmetry": 0.49, "isotope": "17O", "quadrupole_coupling_size_MHz": 2.71, "highest_NQR_line_MHz": 0.781}, "O5": {"Vzz_1e21_V_per_m2": 5.69, "asymmetry": 0.3, "isotope": "17O", "quadrupole_coupling_size_MHz": 3.52, "highest_NQR_line_MHz": 1.04}, "O6": {"Vzz_1e21_V_per_m2": 6.38, "asymmetry": 0.94, "isotope": "17O", "quadrupole_coupling_size_MHz": 3.95, "highest_NQR_line_MHz": 1.06}}}, "ground_state": {"method": "r²SCAN", "program": "dft", "energy_above_hull_meV_per_atom": 0, "magnetic_order": "antiferromagnetic"}, "notes_on_the_results": {"notes": ["By Löwdin's projections in the DFT code, Os1's d orbitals hold 5.82 electrons, and dxy + dx²−y² − (dxz + dyz)/2 − dz² is −0.03, with z along the axis of Vzz; Os2's d orbitals hold 5.69 electrons, and dxy + dx²−y² − (dxz + dyz)/2 − dz² is −0.12, with z along the axis of Vzz. These counts move charge from anions to cations, so they compare only between sites with like neighbours, and to about 0.03 electron. A positive imbalance makes Vzz more positive, but uneven p orbitals, which aren't counted, often outweigh it.", "At K, O1, O2, O3, O4, O5 and O6, a coarser mesh of k-points may change the gradient by up to a quarter, or by 0.04 × 10²¹ V/m² where it is small.", "We haven't compared a gradient at Os1 and Os2 with measurement, so the known error doesn't cover it.", "Where the asymmetry is near 1, Vzz's sign and axis say little.", "The remaining notes are on the crystal's structure and ground state.", "Spin–orbit coupling takes the ground state's largest spin moment from 0.39 to 0.19 μB."]}, "run_times": {"this_property": ["r²SCAN single point with electric field gradients (36 atoms, 240 k-points, spin-polarised): 61 s on 16 vCPUs (AMD EPYC).", "r²SCAN single point with electric field gradients on a coarser k-mesh as a check (36 atoms, 140 k-points, spin-polarised): 3.1 min on 16 vCPUs (Intel Xeon).", "r²SCAN single point (36 atoms, 240 k-points, spin-polarised): 7.0 min on 16 vCPUs (AMD EPYC).", "Together these used 3.0 vCPU-hours."]}}